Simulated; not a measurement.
{"material": "Au₅Sn on GaN(000-1)", "family": "contacts to nitride semiconductors", "design": {"semiconductor": "GaN", "face": "(000-1)", "contact": "Au5Sn"}, "name": "Au₅Sn on GaN(000-1)", "semiconductor": "GaN", "semiconductor_face": "(000-1)", "contact": "Au5Sn", "contact_structure": "relaxed from COD 1510571", "contact_space_group": "R32", "spin": "none, so any magnetic order is left out", "terminating_element": null, "segregated_element": null, "method": "Periodic cells of alternating semiconductor and contact, each with two interfaces and its own orientation of the contact, which takes the strain. The learned potential PET-MAD chose each cell's endings and arrangement. Our DFT code then relaxed all but the semiconductor's middle in r²SCAN (PAW, 480 eV). A barrier joins r²SCAN's Fermi level to the bulk's HSE06 band edges through the electrostatic potential in that middle, with spin–orbit coupling in the valence edge. It is the named face's, and the interface energy is the mean of that face's and the opposite one's. The interface energy is against the bulk semiconductor and the strained contact, whose strain energy is the learned potential's, at the chemical potentials given, which are in the middle of any range that is left free, and against the pure element for any added atoms. That with no reservoir has each cell at the potentials that favour it least, of those that the two crystals allow. A relaxation has settled once its forces are under 0.12 eV/Å and the next step promises under 0.03 eV, or once they are under 0.35 eV/Å and two steps have gained under 0.03 eV.", "check_against_measurements": {"summary": "This method failed its comparison with measurements on such contacts. Against published electron barriers of 13 contacts on GaN and AlN, it was 1.16 eV off (root mean square), though studies of n-type and p-type layers differ by more than that among themselves. Within one study, the difference between two contacts was 1.00 eV off, which is worse than the 0.42 eV of predicting none. AlGaN₂, BN, most compounds and interface energies are unchecked. That comparison came before the search was made to favour stoichiometric faces, and a rerun of most of its cases was still worse than predicting none. The calculated gaps of GaN and AlN are 3.15 and 5.61 eV, against a measured 3.43 (Liu et al., MRS Proceedings) and 6.02 (Physical Review B 82, 075208, 2010). So these values are this method's, and aren't known to be a real contact's.", "properties": {}}, "notes": ["on this polar face the barrier is rough, as the potential's slope in the semiconductor's middle is followed in a straight line to the face", "every interface is clean and at 0 K; the search lets the outer 3 to 4 Å of each crystal mix, which for a reactive metal can take up most or all of the contact, as that may be only 11 Å thick", "the search is short and can miss the lowest arrangement, and the barriers have no image lowering or band bending", "the k-mesh is shifted to leave out the zone's centre, so states at a band's very edge aren't sampled; a negative barrier means that the Fermi level lies in the band, and its size is rough", "VASP supplied the band edges' small steps from the k-mesh to the true extrema, and the spin–orbit shift", "in choosing the cells, any more or less N than a stoichiometric face has was priced at whichever end of the semiconductor's range of chemical potentials favours it least", "the search could add or remove outer atoms, so the element that meets the contact needn't be the one that usually ends this face"], "electron_barrier_eV": 1.53, "hole_barrier_eV": 1.62, "hse06_band_gap_eV": 3.15, "interface_energy_J_per_m2": 0.84, "interface_energy_with_no_reservoir_J_per_m2": 0.86, "values_are": "means over the cells", "cells_without_a_result": 0, "barrier_standard_error_eV": 0.16, "barrier_standard_error_is": "from the 0.27 eV by which such a contact's cells usually scatter", "chemical_potentials_against_the_elements_eV": {"Ga": -0.65, "N": -0.65, "Au": -0.02, "Sn": -0.09}, "cells": [{"contact_face": "(0001)", "contact_strains_percent": [-5.0, -5.0], "area_angstrom2": 61.6, "formula": "Au42Ga63N63Sn10", "electron_barrier_eV": 1.4, "hole_barrier_eV": 1.75, "interface_energy_J_per_m2": 0.72, "rough_electron_barrier_at_the_opposite_face_eV": 0.74, "k_mesh": [4, 4, 1], "largest_force_eV_per_angstrom": 0.116, "relaxation_settled": true, "thickest_mixed_layer_angstrom": 0.0, "contact_atoms": 52, "contact_atoms_over_3.6_angstrom_from_the_semiconductors": 36, "structure_from_the_learned_potential": {"lattice_angstrom": [[6.377, 5.523, 0.0], [-7.971, 2.761, 0.0], [0.627, 3.279, 39.96]], "species": ["Sn", "Sn", "Sn", "Au", "Au", "Au", "Au", "Au", "Au", "Au", "Au", "Au", "Au", "Au", "Au", "Au", "Au", "Au", "Ga", "Ga", "Ga", "Ga", "Ga", "Ga", "Ga", "N", "N", "N", "N", "N", "N", "N", "Ga", "Ga", "Ga", "Ga", "Ga", "Ga", "Ga", "N", "N", "N", "N", "N", "N", "N", "Ga", "Ga", "Ga", "Ga", "Ga", "Ga", "Ga", "N", "N", "N", "N", "N", "N", "N", "Ga", "Ga", "Ga", "Ga", "Ga", "Ga", "Ga", "N", "N", "N", "N", "N", "N", "N", "Ga", "Ga", "Ga", "Ga", "Ga", "Ga", "Ga", "N", "N", "N", "N", "N", "N", "N", "Ga", "Ga", "Ga", "Ga", "Ga", "Ga", "Ga", "N", "N", "N", "N", "N", "N", "N", "Ga", "Ga", "Ga", "Ga", "Ga", "Ga", "Ga", "N", "N", "N", "N", "N", "N", "N", "Ga", "Ga", "Ga", "Ga", "Ga", "Ga", "Ga", "N", "N", "N", "N", "N", "N", "N", "Ga", "Ga", "Ga", "Ga", "Ga", "Ga", "Ga", "N", "N", "N", "N", "N", "N", "N", "Au", "Sn", "Sn", "Au", "Sn", "Sn", "Au", "Au", "Au", "Au", "Au", "Au", "Au", "Au", "Au", "Au", "Au", "Au", "Au", "Sn", "Sn", "Sn", "Au", "Au", "Au", "Au", "Au", "Au", "Au", "Au", "Au", "Au", "Au", "Au"], "cartesian_positions_angstrom": [[-2.138, 3.666, -16.498], [2.638, 4.614, -16.428], [-6.923, 2.743, -16.465], [0.52, 2.767, -15.82], [-2.675, 6.442, -15.813], [-4.25, 1.827, -15.828], [-1.588, 0.935, -15.74], [-4.793, 4.604, -15.715], [-0.019, 5.535, -15.632], [-3.199, 4.978, -13.183], [2.076, 3.028, -13.187], [-5.253, 3.05, -13.179], [4.225, 4.915, -13.125], [-2.642, 2.17, -13.132], [1.606, 5.789, -13.09], [0.006, 1.212, -13.132], [-1.03, 6.792, -13.09], [-0.578, 4.006, -13.083], [0.0, -0.005, -10.739], [-1.592, 2.757, -10.736], [3.189, 5.519, -10.734], [-0.0, 5.518, -10.726], [-4.786, 2.757, -10.668], [1.596, 2.761, -10.674], [-3.186, 5.514, -10.67], [-1.594, 0.916, -10.069], [1.593, 6.434, -10.054], [-1.591, 6.44, -10.055], [-0.002, 3.68, -10.052], [-6.384, 3.678, -10.05], [3.192, 3.683, -10.049], [-3.184, 3.67, -10.048], [-1.594, 0.916, -8.096], [1.596, 6.435, -8.08], [-1.59, 6.442, -8.081], [-0.003, 3.679, -8.079], [-6.382, 3.676, -8.078], [3.19, 3.681, -8.077], [-3.185, 3.674, -8.077], [-3.186, 5.518, -7.471], [-4.784, 2.756, -7.469], [1.594, 2.758, -7.469], [0.0, 5.519, -7.468], [3.191, 5.521, -7.468], [-0.005, -0.004, -7.468], [-1.593, 2.753, -7.469], [-4.782, 2.76, -5.502], [-3.188, 5.522, -5.502], [-1.593, 2.758, -5.502], [0.0, 5.521, -5.5], [-0.0, -0.0, -5.502], [1.594, 2.76, -5.501], [3.19, 5.523, -5.501], [-6.376, 3.68, -4.878], [3.188, 3.681, -4.878], [-3.189, 3.681, -4.878], [-1.596, 6.443, -4.878], [-1.594, 0.919, -4.876], [-0.0, 3.679, -4.877], [1.594, 6.443, -4.878], [-6.377, 3.682, -2.917], [3.188, 3.682, -2.917], [-3.188, 3.682, -2.917], [-1.594, 6.443, -2.917], [-1.594, 0.92, -2.917], [0.0, 3.682, -2.917], [1.594, 6.443, -2.917], [-4.783, 2.761, -2.277], [-3.188, 5.522, -2.277], [-1.594, 2.761, -2.277], [0.0, 5.522, -2.277], [0.0, 0.0, -2.277], [1.594, 2.761, -2.277], [3.188, 5.522, -2.277], [-4.783, 2.761, -0.32], [-3.188, 5.522, -0.32], [-1.594, 2.761, -0.32], [0.0, 5.522, -0.32], [0.0, 0.0, -0.32], [1.594, 2.761, -0.32], [3.188, 5.522, -0.32], [-6.377, 3.682, 0.32], [3.188, 3.682, 0.32], [-3.188, 3.682, 0.32], [-1.594, 6.443, 0.32], [-1.594, 0.92, 0.32], [0.0, 3.682, 0.32], [1.594, 6.443, 0.32], [-6.377, 3.682, 2.277], [3.188, 3.682, 2.277], [-3.188, 3.682, 2.277], [-1.594, 6.443, 2.277], [-1.594, 0.92, 2.277], [0.0, 3.682, 2.277], [1.594, 6.443, 2.277], [-4.783, 2.761, 2.917], [-3.188, 5.522, 2.917], [-1.594, 2.761, 2.917], [0.0, 5.522, 2.917], [0.0, 0.0, 2.917], [1.594, 2.761, 2.917], [3.188, 5.522, 2.917], [-4.782, 2.765, 4.865], [-3.187, 5.524, 4.867], [-1.594, 2.763, 4.866], [0.003, 5.524, 4.866], [0.001, 0.003, 4.866], [1.593, 2.768, 4.867], [3.19, 5.527, 4.866], [-6.377, 3.687, 5.502], [3.189, 3.685, 5.502], [-3.187, 3.682, 5.51], [-1.592, 6.444, 5.503], [-1.593, 0.924, 5.511], [-0.004, 3.683, 5.51], [1.596, 6.447, 5.504], [-1.591, 6.446, 7.451], [-6.377, 3.687, 7.45], [1.598, 6.448, 7.451], [3.188, 3.69, 7.452], [-3.183, 3.681, 7.46], [-0.005, 3.681, 7.459], [-1.592, 0.93, 7.462], [1.592, 2.766, 8.085], [-3.188, 5.524, 8.08], [3.191, 5.533, 8.096], [0.006, 5.522, 8.089], [6.376, 5.526, 8.092], [-4.783, 2.766, 8.094], [-1.595, 2.764, 8.135], [1.607, 2.755, 10.033], [-3.184, 5.544, 10.028], [3.192, 5.534, 10.046], [-0.005, 5.522, 10.036], [-4.795, 2.78, 10.042], [-1.577, 8.278, 10.042], [-1.598, 2.764, 10.102], [3.186, 3.698, 10.629], [1.589, 6.459, 10.671], [-1.586, 6.434, 10.647], [-6.383, 3.69, 10.67], [0.012, 3.678, 10.693], [-1.587, 0.915, 10.712], [-3.201, 3.7, 10.7], [3.215, 3.799, 12.833], [-3.53, 3.996, 12.838], [0.314, 3.733, 12.844], [-1.564, 6.279, 12.843], [1.46, 6.501, 12.854], [-1.397, 0.528, 12.862], [-6.473, 3.764, 12.876], [-1.666, 2.796, 14.438], [-0.113, 7.442, 15.093], [-2.198, 5.517, 15.398], [0.968, 1.936, 15.451], [3.122, 3.735, 15.489], [2.606, 6.476, 15.499], [-4.404, 3.67, 15.894], [0.421, 4.679, 16.061], [5.254, 5.578, 15.991], [-3.135, 5.026, 18.133], [-7.793, 4.024, 18.285], [1.974, 6.098, 18.335], [-3.516, 7.716, 18.781], [-0.506, 4.03, 18.766], [-5.185, 3.164, 18.749], [-2.221, 2.45, 17.275], [-0.803, 6.734, 17.781], [-5.817, 6.046, 18.079], [-1.118, 3.178, 21.414], [0.477, 7.76, 21.463], [-4.293, 6.825, 21.473], [3.124, 6.841, 20.933], [-1.66, 5.96, 20.689], [-6.43, 5.009, 20.838], [-3.757, 4.101, 21.088], [-2.172, 8.723, 21.149], [1.014, 5.025, 21.074]]}, "structure_relaxed_in_r2scan": {"lattice_angstrom": [[6.377, 5.523, 0.0], [-7.971, 2.761, 0.0], [0.852, 2.905, 40.095]], "species": ["Sn", "Sn", "Sn", "Au", "Au", "Au", "Au", "Au", "Au", "Au", "Au", "Au", "Au", "Au", "Au", "Au", "Au", "Au", "Ga", "Ga", "Ga", "Ga", "Ga", "Ga", "Ga", "N", "N", "N", "N", "N", "N", "N", "Ga", "Ga", "Ga", "Ga", "Ga", "Ga", "Ga", "N", "N", "N", "N", "N", "N", "N", "Ga", "Ga", "Ga", "Ga", "Ga", "Ga", "Ga", "N", "N", "N", "N", "N", "N", "N", "Ga", "Ga", "Ga", "Ga", "Ga", "Ga", "Ga", "N", "N", "N", "N", "N", "N", "N", "Ga", "Ga", "Ga", "Ga", "Ga", "Ga", "Ga", "N", "N", "N", "N", "N", "N", "N", "Ga", "Ga", "Ga", "Ga", "Ga", "Ga", "Ga", "N", "N", "N", "N", "N", "N", "N", "Ga", "Ga", "Ga", "Ga", "Ga", "Ga", "Ga", "N", "N", "N", "N", "N", "N", "N", "Ga", "Ga", "Ga", "Ga", "Ga", "Ga", "Ga", "N", "N", "N", "N", "N", "N", "N", "Ga", "Ga", "Ga", "Ga", "Ga", "Ga", "Ga", "N", "N", "N", "N", "N", "N", "N", "Au", "Sn", "Sn", "Au", "Sn", "Sn", "Au", "Au", "Au", "Au", "Au", "Au", "Au", "Au", "Au", "Au", "Au", "Au", "Au", "Sn", "Sn", "Sn", "Au", "Au", "Au", "Au", "Au", "Au", "Au", "Au", "Au", "Au", "Au", "Au"], "cartesian_positions_angstrom": [[-2.084, 3.66, -16.543], [2.669, 4.568, -16.425], [-6.898, 2.726, -16.411], [0.523, 2.759, -15.736], [-2.656, 6.368, -15.791], [-4.177, 1.797, -15.862], [-1.543, 0.868, -15.769], [-4.784, 4.549, -15.742], [0.026, 5.527, -15.656], [-3.221, 4.973, -13.181], [2.046, 3.023, -13.174], [-5.268, 3.05, -13.176], [4.2, 4.909, -13.115], [-2.662, 2.154, -13.103], [1.581, 5.79, -13.067], [-0.026, 1.219, -13.086], [-1.055, 6.808, -13.07], [-0.61, 4.021, -13.071], [0.004, -0.004, -10.754], [-1.588, 2.754, -10.757], [3.196, 5.513, -10.742], [-0.0, 5.519, -10.753], [-4.779, 2.761, -10.68], [1.596, 2.754, -10.688], [-3.182, 5.515, -10.691], [-1.591, 0.916, -10.068], [1.597, 6.438, -10.06], [-1.591, 6.441, -10.056], [0.001, 3.681, -10.058], [-6.38, 3.677, -10.047], [3.195, 3.677, -10.051], [-3.18, 3.671, -10.054], [-1.592, 0.92, -8.105], [1.595, 6.438, -8.092], [-1.59, 6.446, -8.092], [-0.003, 3.684, -8.093], [-6.381, 3.681, -8.085], [3.192, 3.682, -8.088], [-3.184, 3.677, -8.088], [-3.185, 5.52, -7.466], [-4.782, 2.759, -7.467], [1.594, 2.763, -7.465], [0.001, 5.523, -7.463], [3.192, 5.523, -7.466], [-0.003, 0.0, -7.463], [-1.592, 2.758, -7.464], [-4.782, 2.76, -5.504], [-3.187, 5.522, -5.504], [-1.593, 2.76, -5.504], [0.0, 5.523, -5.503], [-0.001, 0.0, -5.503], [1.594, 2.762, -5.504], [3.19, 5.523, -5.505], [-6.377, 3.682, -4.876], [3.189, 3.682, -4.876], [-3.188, 3.681, -4.876], [-1.594, 6.443, -4.875], [-1.594, 0.921, -4.874], [0.0, 3.682, -4.875], [1.595, 6.443, -4.875], [-6.377, 3.682, -2.917], [3.188, 3.682, -2.917], [-3.188, 3.682, -2.917], [-1.594, 6.443, -2.917], [-1.594, 0.92, -2.917], [0.0, 3.682, -2.917], [1.594, 6.443, -2.917], [-4.783, 2.761, -2.277], [-3.188, 5.522, -2.277], [-1.594, 2.761, -2.277], [0.0, 5.522, -2.277], [0.0, 0.0, -2.277], [1.594, 2.761, -2.277], [3.188, 5.522, -2.277], [-4.783, 2.761, -0.32], [-3.188, 5.522, -0.32], [-1.594, 2.761, -0.32], [0.0, 5.522, -0.32], [0.0, 0.0, -0.32], [1.594, 2.761, -0.32], [3.188, 5.522, -0.32], [-6.377, 3.682, 0.32], [3.188, 3.682, 0.32], [-3.188, 3.682, 0.32], [-1.594, 6.443, 0.32], [-1.594, 0.92, 0.32], [0.0, 3.682, 0.32], [1.594, 6.443, 0.32], [-6.377, 3.682, 2.277], [3.188, 3.682, 2.277], [-3.188, 3.682, 2.277], [-1.594, 6.443, 2.277], [-1.594, 0.92, 2.277], [0.0, 3.682, 2.277], [1.594, 6.443, 2.277], [-4.783, 2.761, 2.917], [-3.188, 5.522, 2.917], [-1.594, 2.761, 2.917], [0.0, 5.522, 2.917], [0.0, 0.0, 2.917], [1.594, 2.761, 2.917], [3.188, 5.522, 2.917], [-4.783, 2.762, 4.87], [-3.189, 5.522, 4.872], [-1.595, 2.762, 4.869], [-0.001, 5.522, 4.87], [-0.001, 0.002, 4.871], [1.592, 2.763, 4.872], [3.189, 5.525, 4.871], [-6.377, 3.682, 5.501], [3.187, 3.684, 5.502], [-3.188, 3.68, 5.507], [-1.594, 6.444, 5.501], [-1.594, 0.924, 5.509], [-0.004, 3.682, 5.507], [1.593, 6.444, 5.503], [-1.594, 6.443, 7.453], [-6.38, 3.683, 7.454], [1.593, 6.445, 7.455], [3.186, 3.686, 7.456], [-3.186, 3.678, 7.462], [-0.008, 3.678, 7.462], [-1.593, 0.929, 7.465], [1.59, 2.763, 8.079], [-3.188, 5.521, 8.073], [3.188, 5.532, 8.088], [0.002, 5.52, 8.089], [6.375, 5.522, 8.088], [-4.786, 2.762, 8.092], [-1.597, 2.763, 8.13], [1.603, 2.752, 10.032], [-3.186, 5.538, 10.025], [3.186, 5.527, 10.041], [-0.012, 5.522, 10.042], [-4.801, 2.773, 10.044], [-1.582, 8.275, 10.047], [-1.6, 2.761, 10.104], [3.189, 3.69, 10.604], [1.587, 6.454, 10.674], [-1.596, 6.433, 10.641], [-6.387, 3.69, 10.651], [0.009, 3.677, 10.696], [-1.591, 0.912, 10.703], [-3.206, 3.696, 10.695], [3.287, 3.783, 12.805], [-3.549, 3.93, 12.834], [0.326, 3.747, 12.844], [-1.587, 6.288, 12.836], [1.52, 6.434, 12.865], [-1.463, 0.564, 12.856], [-6.494, 3.79, 12.86], [-1.653, 2.804, 14.45], [-0.104, 7.452, 15.035], [-2.147, 5.495, 15.397], [1.008, 1.954, 15.452], [3.196, 3.726, 15.475], [2.631, 6.455, 15.571], [-4.411, 3.658, 15.935], [0.474, 4.681, 16.093], [5.31, 5.562, 16.059], [-3.086, 5.02, 18.112], [-7.806, 4.042, 18.343], [1.942, 6.101, 18.419], [-3.541, 7.71, 18.804], [-0.457, 4.053, 18.812], [-5.192, 3.182, 18.81], [-2.16, 2.481, 17.245], [-0.789, 6.756, 17.763], [-5.785, 5.998, 18.04], [-1.185, 3.224, 21.428], [0.422, 7.834, 21.491], [-4.358, 6.899, 21.469], [3.049, 6.892, 21.035], [-1.72, 5.995, 20.832], [-6.493, 5.075, 20.982], [-3.815, 4.156, 21.105], [-2.228, 8.762, 21.167], [0.949, 5.073, 21.115]]}}, {"contact_face": "(0001)", "contact_strains_percent": [-5.0, -5.0], "area_angstrom2": 61.6, "formula": "Au50Ga63N63Sn11", "electron_barrier_eV": 1.71, "hole_barrier_eV": 1.44, "interface_energy_J_per_m2": 0.79, "rough_electron_barrier_at_the_opposite_face_eV": 0.74, "k_mesh": [4, 4, 1], "largest_force_eV_per_angstrom": 0.075, "relaxation_settled": true, "thickest_mixed_layer_angstrom": 0.0, "contact_atoms": 61, "contact_atoms_over_3.6_angstrom_from_the_semiconductors": 47, "structure_from_the_learned_potential": {"lattice_angstrom": [[-7.971, -2.761, 0.0], [-1.594, -8.284, 0.0], [0.175, -3.84, 42.869]], "species": ["Au", "Au", "Au", "Au", "Au", "Au", "Au", "Au", "Au", "Sn", "Sn", "Au", "Au", "Au", "Au", "Au", "Au", "Au", "Ga", "Ga", "Ga", "Ga", "Ga", "Ga", "Ga", "N", "N", "N", "N", "N", "N", "N", "Ga", "Ga", "Ga", "Ga", "Ga", "Ga", "Ga", "N", "N", "N", "N", "N", "N", "N", "Ga", "Ga", "Ga", "Ga", "Ga", "Ga", "Ga", "N", "N", "N", "N", "N", "N", "N", "Ga", "Ga", "Ga", "Ga", "Ga", "Ga", "Ga", "N", "N", "N", "N", "N", "N", "N", "Ga", "Ga", "Ga", "Ga", "Ga", "Ga", "Ga", "N", "N", "N", "N", "N", "N", "N", "Ga", "Ga", "Ga", "Ga", "Ga", "Ga", "Ga", "N", "N", "N", "N", "N", "N", "N", "Ga", "Ga", "Ga", "Ga", "Ga", "Ga", "Ga", "N", "N", "N", "N", "N", "N", "N", "Ga", "Ga", "Ga", "Ga", "Ga", "Ga", "Ga", "N", "N", "N", "N", "N", "N", "N", "Ga", "Ga", "Ga", "Ga", "Ga", "Ga", "Ga", "N", "N", "N", "N", "N", "N", "N", "Au", "Au", "Sn", "Sn", "Au", "Sn", "Au", "Au", "Au", "Au", "Au", "Au", "Au", "Au", "Au", "Au", "Au", "Au", "Au", "Sn", "Sn", "Sn", "Au", "Au", "Au", "Au", "Au", "Au", "Au", "Au", "Au", "Au", "Au", "Au", "Au", "Au", "Au", "Sn", "Sn", "Sn", "Au", "Au", "Au"], "cartesian_positions_angstrom": [[-6.355, -9.153, -16.54], [-7.94, -4.544, -16.574], [-3.691, -8.217, -16.016], [-8.487, -7.308, -16.034], [-5.281, -3.64, -16.036], [-9.017, -10.071, -16.075], [-5.814, -6.397, -16.084], [-3.164, -5.476, -16.021], [-2.634, -2.72, -16.042], [-6.384, -9.212, -13.87], [-7.979, -4.626, -13.905], [-3.184, -5.528, -13.204], [-5.924, -6.154, -13.17], [-9.249, -10.358, -13.179], [-2.376, -2.833, -13.158], [-4.018, -8.233, -13.143], [-8.402, -7.64, -13.147], [-5.132, -3.458, -13.146], [-6.353, -5.546, -10.708], [-1.62, -2.774, -10.707], [-1.586, -8.258, -10.715], [-3.186, -5.526, -10.668], [-4.788, -2.789, -10.686], [-7.987, -8.268, -10.687], [-4.755, -8.283, -10.685], [-7.968, -4.605, -10.144], [-7.959, -10.114, -10.065], [-3.205, -1.842, -10.06], [-6.368, -7.385, -10.064], [-4.783, -4.618, -10.027], [-1.602, -4.598, -10.025], [-3.174, -7.363, -10.026], [-7.972, -4.606, -8.119], [-7.968, -10.124, -8.084], [-3.194, -1.843, -8.081], [-6.375, -7.372, -8.083], [-4.783, -4.61, -8.064], [-1.597, -4.604, -8.063], [-3.183, -7.366, -8.064], [-1.593, -2.757, -7.48], [-7.964, -2.773, -7.479], [-6.387, -5.528, -7.479], [-4.785, -2.765, -7.467], [-4.783, -8.287, -7.468], [-7.97, -8.287, -7.468], [-3.189, -5.526, -7.454], [-7.971, -8.285, -5.498], [-6.382, -5.524, -5.505], [-4.782, -2.762, -5.498], [-4.782, -8.285, -5.499], [-3.188, -5.523, -5.492], [-1.59, -2.756, -5.506], [0.004, -0.006, -5.505], [-1.595, -4.598, -4.88], [-7.97, -4.603, -4.878], [-7.971, -10.126, -4.88], [-6.377, -7.365, -4.88], [-4.786, -4.605, -4.88], [-3.188, -1.843, -4.88], [-3.186, -7.366, -4.88], [-1.594, -4.602, -2.917], [-7.971, -4.602, -2.917], [-7.971, -10.125, -2.917], [-6.377, -7.363, -2.917], [-4.783, -4.602, -2.917], [-3.188, -1.841, -2.917], [-3.188, -7.363, -2.917], [-7.971, -8.284, -2.277], [-6.377, -5.522, -2.277], [-4.783, -2.761, -2.277], [-4.783, -8.284, -2.277], [-3.188, -5.522, -2.277], [-1.594, -2.761, -2.277], [0.0, 0.0, -2.277], [-7.971, -8.284, -0.32], [-6.377, -5.522, -0.32], [-4.783, -2.761, -0.32], [-4.783, -8.284, -0.32], [-3.188, -5.522, -0.32], [-1.594, -2.761, -0.32], [0.0, 0.0, -0.32], [-1.594, -4.602, 0.32], [-7.971, -4.602, 0.32], [-7.971, -10.125, 0.32], [-6.377, -7.363, 0.32], [-4.783, -4.602, 0.32], [-3.188, -1.841, 0.32], [-3.188, -7.363, 0.32], [-1.594, -4.602, 2.277], [-7.971, -4.602, 2.277], [-7.971, -10.125, 2.277], [-6.377, -7.363, 2.277], [-4.783, -4.602, 2.277], [-3.188, -1.841, 2.277], [-3.188, -7.363, 2.277], [-7.971, -8.284, 2.917], [-6.377, -5.522, 2.917], [-4.783, -2.761, 2.917], [-4.783, -8.284, 2.917], [-3.188, -5.522, 2.917], [-1.594, -2.761, 2.917], [0.0, 0.0, 2.917], [-7.971, -8.281, 4.868], [-6.376, -5.524, 4.871], [-4.784, -2.762, 4.871], [-4.786, -8.281, 4.87], [-3.187, -5.52, 4.869], [-1.591, -2.758, 4.869], [-0.001, 0.002, 4.868], [-1.593, -4.6, 5.51], [-7.968, -4.598, 5.507], [-7.974, -10.121, 5.508], [-6.382, -7.364, 5.514], [-4.782, -4.604, 5.506], [-3.188, -1.84, 5.499], [-3.191, -7.361, 5.505], [-3.188, -1.838, 7.448], [-3.19, -7.361, 7.454], [-7.976, -10.116, 7.46], [-7.965, -4.598, 7.459], [-1.588, -4.603, 7.462], [-4.788, -4.607, 7.461], [-6.386, -7.359, 7.469], [-4.787, -2.758, 8.072], [-1.592, -2.761, 8.088], [-4.785, -8.281, 8.082], [-3.183, -5.523, 8.095], [-9.569, -11.039, 8.101], [-6.383, -5.52, 8.109], [-7.976, -8.286, 8.131], [-4.768, -2.763, 10.009], [-1.593, -2.733, 10.033], [-3.183, -5.519, 10.042], [-4.797, -8.276, 10.032], [-0.015, -0.003, 10.051], [-6.382, -5.519, 10.084], [-7.962, -8.276, 10.104], [-4.77, -4.597, 10.628], [-3.198, -1.829, 10.634], [-7.977, -4.591, 10.672], [-3.194, -7.357, 10.684], [-1.598, -4.584, 10.703], [-6.371, -7.357, 10.683], [-7.972, -10.141, 10.69], [-4.67, -4.69, 12.798], [-8.043, -4.551, 12.848], [-1.748, -4.206, 12.843], [-6.198, -2.285, 12.802], [-3.31, -1.792, 12.821], [-3.469, -7.37, 12.867], [-6.298, -7.371, 12.871], [-8.222, -8.543, 14.598], [-1.719, -1.188, 15.146], [-7.524, -5.838, 15.242], [-4.381, -2.079, 15.35], [-4.815, -4.883, 15.429], [-2.676, -6.73, 15.727], [-5.457, -7.644, 15.507], [-7.055, -3.126, 15.548], [-2.188, -3.967, 15.829], [-4.689, -6.072, 18.02], [-7.794, -9.588, 17.546], [-1.55, -2.082, 17.944], [-5.3, -8.731, 18.48], [-6.779, -4.124, 18.438], [-1.979, -5.002, 18.591], [-4.146, -3.283, 18.056], [-7.436, -6.807, 17.944], [-2.424, -7.711, 18.444], [-4.241, -3.192, 20.98], [-7.439, -6.859, 20.935], [-2.659, -7.798, 21.256], [-6.883, -4.112, 21.183], [-2.109, -5.009, 21.303], [-5.353, -8.719, 21.195], [-4.759, -5.963, 20.895], [-7.994, -9.634, 20.79], [-1.585, -2.242, 20.868], [-5.836, -11.487, 23.901], [-7.528, -6.838, 23.864], [-2.746, -7.887, 24.192], [-4.815, -6.021, 23.602], [-8.067, -9.711, 23.51], [-3.242, -10.548, 23.57], [-5.459, -8.724, 24.148], [-8.497, -12.408, 24.166], [-2.158, -5.1, 24.226]]}, "structure_relaxed_in_r2scan": {"lattice_angstrom": [[-7.971, -2.761, 0.0], [-1.594, -8.284, 0.0], [0.354, -3.8, 42.959]], "species": ["Au", "Au", "Au", "Au", "Au", "Au", "Au", "Au", "Au", "Sn", "Sn", "Au", "Au", "Au", "Au", "Au", "Au", "Au", "Ga", "Ga", "Ga", "Ga", "Ga", "Ga", "Ga", "N", "N", "N", "N", "N", "N", "N", "Ga", "Ga", "Ga", "Ga", "Ga", "Ga", "Ga", "N", "N", "N", "N", "N", "N", "N", "Ga", "Ga", "Ga", "Ga", "Ga", "Ga", "Ga", "N", "N", "N", "N", "N", "N", "N", "Ga", "Ga", "Ga", "Ga", "Ga", "Ga", "Ga", "N", "N", "N", "N", "N", "N", "N", "Ga", "Ga", "Ga", "Ga", "Ga", "Ga", "Ga", "N", "N", "N", "N", "N", "N", "N", "Ga", "Ga", "Ga", "Ga", "Ga", "Ga", "Ga", "N", "N", "N", "N", "N", "N", "N", "Ga", "Ga", "Ga", "Ga", "Ga", "Ga", "Ga", "N", "N", "N", "N", "N", "N", "N", "Ga", "Ga", "Ga", "Ga", "Ga", "Ga", "Ga", "N", "N", "N", "N", "N", "N", "N", "Ga", "Ga", "Ga", "Ga", "Ga", "Ga", "Ga", "N", "N", "N", "N", "N", "N", "N", "Au", "Au", "Sn", "Sn", "Au", "Sn", "Au", "Au", "Au", "Au", "Au", "Au", "Au", "Au", "Au", "Au", "Au", "Au", "Au", "Sn", "Sn", "Sn", "Au", "Au", "Au", "Au", "Au", "Au", "Au", "Au", "Au", "Au", "Au", "Au", "Au", "Au", "Au", "Sn", "Sn", "Sn", "Au", "Au", "Au"], "cartesian_positions_angstrom": [[-6.296, -9.08, -16.599], [-7.88, -4.456, -16.688], [-3.637, -8.148, -16.037], [-8.428, -7.236, -16.072], [-5.226, -3.573, -16.062], [-8.96, -10.006, -16.054], [-5.756, -6.322, -16.113], [-3.103, -5.415, -15.997], [-2.571, -2.659, -16.042], [-6.398, -9.19, -13.938], [-7.978, -4.695, -14.035], [-3.17, -5.544, -13.192], [-5.898, -6.128, -13.16], [-9.301, -10.434, -13.215], [-2.354, -2.849, -13.149], [-4.036, -8.26, -13.12], [-8.397, -7.655, -13.129], [-5.082, -3.423, -13.169], [-6.355, -5.549, -10.722], [-1.621, -2.784, -10.732], [-1.589, -8.258, -10.76], [-3.183, -5.527, -10.695], [-4.789, -2.79, -10.716], [-7.988, -8.263, -10.703], [-4.758, -8.286, -10.687], [-7.97, -4.606, -10.142], [-7.959, -10.112, -10.073], [-3.209, -1.845, -10.055], [-6.369, -7.385, -10.052], [-4.786, -4.619, -10.029], [-1.605, -4.6, -10.01], [-3.173, -7.365, -10.024], [-7.973, -4.603, -8.142], [-7.968, -10.122, -8.107], [-3.197, -1.843, -8.095], [-6.377, -7.372, -8.091], [-4.786, -4.609, -8.082], [-1.6, -4.602, -8.073], [-3.183, -7.365, -8.081], [-1.591, -2.751, -7.471], [-7.962, -2.771, -7.475], [-6.391, -5.526, -7.473], [-4.787, -2.764, -7.46], [-4.782, -8.287, -7.457], [-7.972, -8.288, -7.456], [-3.192, -5.526, -7.443], [-7.971, -8.286, -5.502], [-6.384, -5.523, -5.512], [-4.785, -2.762, -5.504], [-4.783, -8.285, -5.503], [-3.19, -5.524, -5.495], [-1.592, -2.756, -5.511], [0.004, -0.005, -5.513], [-1.594, -4.599, -4.874], [-7.972, -4.602, -4.873], [-7.973, -10.126, -4.873], [-6.377, -7.363, -4.874], [-4.788, -4.604, -4.874], [-3.189, -1.843, -4.874], [-3.185, -7.368, -4.874], [-1.594, -4.602, -2.917], [-7.971, -4.602, -2.917], [-7.971, -10.125, -2.917], [-6.377, -7.363, -2.917], [-4.783, -4.602, -2.917], [-3.188, -1.841, -2.917], [-3.188, -7.363, -2.917], [-7.971, -8.284, -2.277], [-6.377, -5.522, -2.277], [-4.783, -2.761, -2.277], [-4.783, -8.284, -2.277], [-3.188, -5.522, -2.277], [-1.594, -2.761, -2.277], [0.0, 0.0, -2.277], [-7.971, -8.284, -0.32], [-6.377, -5.522, -0.32], [-4.783, -2.761, -0.32], [-4.783, -8.284, -0.32], [-3.188, -5.522, -0.32], [-1.594, -2.761, -0.32], [0.0, 0.0, -0.32], [-1.594, -4.602, 0.32], [-7.971, -4.602, 0.32], [-7.971, -10.125, 0.32], [-6.377, -7.363, 0.32], [-4.783, -4.602, 0.32], [-3.188, -1.841, 0.32], [-3.188, -7.363, 0.32], [-1.594, -4.602, 2.277], [-7.971, -4.602, 2.277], [-7.971, -10.125, 2.277], [-6.377, -7.363, 2.277], [-4.783, -4.602, 2.277], [-3.188, -1.841, 2.277], [-3.188, -7.363, 2.277], [-7.971, -8.284, 2.917], [-6.377, -5.522, 2.917], [-4.783, -2.761, 2.917], [-4.783, -8.284, 2.917], [-3.188, -5.522, 2.917], [-1.594, -2.761, 2.917], [0.0, 0.0, 2.917], [-7.973, -8.279, 4.874], [-6.38, -5.521, 4.877], [-4.786, -2.758, 4.878], [-4.787, -8.278, 4.876], [-3.189, -5.518, 4.876], [-1.594, -2.757, 4.876], [-0.002, 0.004, 4.876], [-1.594, -4.598, 5.506], [-7.972, -4.596, 5.505], [-7.975, -10.117, 5.505], [-6.383, -7.361, 5.509], [-4.785, -4.601, 5.501], [-3.189, -1.836, 5.496], [-3.192, -7.359, 5.5], [-3.189, -1.83, 7.453], [-3.194, -7.357, 7.459], [-7.981, -10.107, 7.467], [-7.97, -4.595, 7.468], [-1.59, -4.595, 7.467], [-4.792, -4.603, 7.462], [-6.389, -7.355, 7.476], [-4.788, -2.752, 8.057], [-1.599, -2.754, 8.084], [-4.788, -8.274, 8.083], [-3.186, -5.515, 8.083], [-9.572, -11.033, 8.09], [-6.383, -5.517, 8.098], [-7.98, -8.275, 8.13], [-4.771, -2.76, 10.003], [-1.6, -2.728, 10.047], [-3.202, -5.512, 10.038], [-4.808, -8.274, 10.051], [-0.02, 0.005, 10.052], [-6.39, -5.518, 10.087], [-7.969, -8.263, 10.118], [-4.787, -4.588, 10.605], [-3.203, -1.827, 10.623], [-7.983, -4.585, 10.644], [-3.206, -7.352, 10.675], [-1.613, -4.576, 10.709], [-6.378, -7.352, 10.688], [-7.969, -10.132, 10.668], [-4.719, -4.669, 12.801], [-7.98, -4.454, 12.82], [-1.861, -4.317, 12.858], [-6.163, -2.234, 12.782], [-3.29, -1.843, 12.813], [-3.392, -7.272, 12.866], [-6.24, -7.349, 12.886], [-8.256, -8.542, 14.576], [-1.706, -1.171, 15.066], [-7.482, -5.856, 15.143], [-4.384, -2.066, 15.343], [-4.77, -4.865, 15.461], [-2.639, -6.714, 15.942], [-5.395, -7.616, 15.512], [-7.048, -3.154, 15.415], [-2.157, -3.924, 15.783], [-4.662, -6.07, 18.041], [-7.872, -9.642, 17.417], [-1.529, -2.118, 17.884], [-5.348, -8.762, 18.479], [-6.778, -4.155, 18.481], [-1.917, -5.017, 18.695], [-4.127, -3.284, 18.051], [-7.406, -6.862, 17.819], [-2.451, -7.778, 18.584], [-4.268, -3.253, 20.97], [-7.458, -6.929, 20.864], [-2.665, -7.87, 21.378], [-6.9, -4.202, 21.234], [-2.133, -5.066, 21.412], [-5.372, -8.778, 21.207], [-4.772, -6.034, 20.921], [-8.026, -9.706, 20.766], [-1.612, -2.293, 20.796], [-5.865, -11.493, 23.86], [-7.515, -6.845, 23.788], [-2.718, -7.858, 24.331], [-4.794, -6.026, 23.64], [-8.078, -9.697, 23.519], [-3.223, -10.521, 23.513], [-5.412, -8.747, 24.202], [-8.509, -12.428, 24.28], [-2.138, -5.046, 24.331]]}}, {"contact_face": "(01-12)", "contact_strains_percent": [-2.8, -6.7], "area_angstrom2": 52.8, "formula": "Au38Ga54N54Sn9", "electron_barrier_eV": 1.47, "hole_barrier_eV": 1.68, "interface_energy_J_per_m2": 1.0, "rough_electron_barrier_at_the_opposite_face_eV": 0.77, "k_mesh": [6, 4, 1], "largest_force_eV_per_angstrom": 0.117, "relaxation_settled": true, "thickest_mixed_layer_angstrom": 0.0, "contact_atoms": 47, "contact_atoms_over_3.6_angstrom_from_the_semiconductors": 34, "structure_from_the_learned_potential": {"lattice_angstrom": [[4.783, 2.761, 0.0], [-4.783, 8.284, 0.0], [-1.013, -4.323, 40.858]], "species": ["Sn", "Sn", "Au", "Au", "Au", "Au", "Au", "Au", "Au", "Au", "Au", "Au", "Ga", "Ga", "Ga", "Ga", "Ga", "Ga", "N", "N", "N", "N", "N", "N", "Ga", "Ga", "Ga", "Ga", "Ga", "Ga", "N", "N", "N", "N", "N", "N", "Ga", "Ga", "Ga", "Ga", "Ga", "Ga", "N", "N", "N", "N", "N", "N", "Ga", "Ga", "Ga", "Ga", "Ga", "Ga", "N", "N", "N", "N", "N", "N", "Ga", "Ga", "Ga", "Ga", "Ga", "Ga", "N", "N", "N", "N", "N", "N", "Ga", "Ga", "Ga", "Ga", "Ga", "Ga", "N", "N", "N", "N", "N", "N", "Ga", "Ga", "Ga", "Ga", "Ga", "Ga", "N", "N", "N", "N", "N", "N", "Ga", "Ga", "Ga", "Ga", "Ga", "Ga", "N", "N", "N", "N", "N", "N", "Ga", "Ga", "Ga", "Ga", "Ga", "Ga", "N", "N", "N", "N", "N", "N", "Sn", "Au", "Au", "Sn", "Sn", "Au", "Au", "Au", "Au", "Au", "Au", "Sn", "Sn", "Au", "Au", "Au", "Au", "Au", "Au", "Au", "Au", "Au", "Au", "Sn", "Sn", "Au", "Au", "Au", "Au", "Au", "Au", "Au", "Au", "Au", "Au"], "cartesian_positions_angstrom": [[2.986, 3.152, -15.734], [0.551, 7.395, -15.698], [0.966, 1.029, -15.798], [-1.457, 5.22, -15.772], [-0.06, 3.186, -14.279], [-2.495, 7.251, -13.105], [-0.041, 5.818, -13.223], [-0.112, 8.614, -13.061], [-0.091, 0.365, -13.199], [2.212, 1.779, -13.118], [-2.374, 4.467, -13.062], [2.348, 4.522, -13.004], [4.784, 2.767, -10.685], [0.004, 5.521, -10.696], [-3.18, 5.518, -10.715], [1.623, 2.758, -10.722], [-1.594, 8.282, -10.712], [3.154, 5.526, -10.725], [-0.0, 3.657, -10.123], [0.005, 9.203, -10.056], [-1.593, 6.443, -10.05], [-3.179, 9.202, -10.049], [3.193, 3.688, -10.034], [1.583, 6.449, -10.026], [-0.002, 3.67, -8.111], [0.002, 9.2, -8.078], [-1.594, 6.44, -8.079], [1.599, 0.918, -8.077], [3.189, 3.682, -8.072], [1.592, 6.443, -8.069], [1.59, 2.761, -7.474], [-0.002, 5.508, -7.476], [-1.592, 2.762, -7.47], [-1.592, 8.28, -7.466], [-3.189, 5.522, -7.462], [0.002, 11.042, -7.467], [1.595, 8.284, -5.497], [-1.592, 8.283, -5.499], [3.192, 5.524, -5.502], [-0.0, 5.517, -5.505], [0.001, -0.001, -5.5], [1.593, 2.761, -5.504], [0.001, 9.204, -4.876], [-3.188, 9.203, -4.878], [1.593, 6.44, -4.88], [-1.593, 6.442, -4.878], [3.187, 3.681, -4.88], [0.001, 3.68, -4.876], [0.0, 9.204, -2.917], [-3.188, 9.204, -2.917], [1.594, 6.443, -2.917], [-1.594, 6.443, -2.917], [3.188, 3.682, -2.917], [0.0, 3.682, -2.917], [1.594, 8.284, -2.277], [-1.594, 8.284, -2.277], [3.188, 5.522, -2.277], [0.0, 5.522, -2.277], [0.0, 0.0, -2.277], [1.594, 2.761, -2.277], [1.594, 8.284, -0.32], [-1.594, 8.284, -0.32], [3.188, 5.522, -0.32], [0.0, 5.522, -0.32], [0.0, 0.0, -0.32], [1.594, 2.761, -0.32], [0.0, 9.204, 0.32], [-3.188, 9.204, 0.32], [1.594, 6.443, 0.32], [-1.594, 6.443, 0.32], [3.188, 3.682, 0.32], [0.0, 3.682, 0.32], [0.0, 9.204, 2.277], [-3.188, 9.204, 2.277], [1.594, 6.443, 2.277], [-1.594, 6.443, 2.277], [3.188, 3.682, 2.277], [0.0, 3.682, 2.277], [1.594, 8.284, 2.917], [-1.594, 8.284, 2.917], [3.188, 5.522, 2.917], [0.0, 5.522, 2.917], [0.0, 0.0, 2.917], [1.594, 2.761, 2.917], [1.597, 8.282, 4.87], [-1.594, 8.287, 4.866], [3.187, 5.527, 4.87], [0.003, 5.524, 4.87], [0.0, 0.004, 4.868], [1.593, 2.767, 4.868], [0.001, 9.206, 5.498], [-3.188, 9.21, 5.503], [1.593, 6.441, 5.52], [-1.591, 6.445, 5.502], [3.186, 3.686, 5.509], [-0.002, 3.683, 5.515], [1.598, 0.931, 7.452], [3.188, 3.691, 7.458], [-1.593, 6.443, 7.45], [-0.006, 3.687, 7.468], [0.005, 9.204, 7.447], [1.592, 6.44, 7.479], [0.0, 0.006, 8.07], [-1.594, 8.284, 8.079], [-3.183, 5.528, 8.085], [1.593, 2.775, 8.108], [-0.012, 5.52, 8.118], [-1.591, 2.759, 8.128], [-4.751, 8.27, 10.01], [-1.588, 8.301, 10.028], [1.602, 2.762, 10.059], [-0.015, 5.534, 10.081], [1.594, 8.288, 10.04], [3.18, 5.523, 10.088], [0.004, 9.2, 10.625], [1.598, 0.928, 10.64], [1.586, 6.452, 10.626], [3.216, 3.664, 10.696], [-1.611, 6.46, 10.707], [0.0, 3.689, 10.741], [3.537, 3.425, 12.824], [1.188, 6.616, 12.745], [1.69, 1.04, 12.84], [-1.752, 6.811, 12.858], [0.04, 3.475, 12.909], [0.108, 9.333, 12.848], [1.929, 4.664, 14.606], [-1.753, 4.618, 14.725], [2.432, 1.878, 15.31], [-4.29, 7.968, 15.191], [0.121, 6.681, 15.225], [-1.687, 7.953, 16.789], [0.536, 3.586, 16.824], [-3.377, 5.792, 16.745], [-1.196, 1.455, 16.782], [-4.277, 8.057, 18.206], [-1.972, 3.875, 18.14], [2.42, 1.962, 18.236], [0.034, 6.01, 18.08], [-0.548, 8.411, 19.484], [1.777, 4.32, 19.601], [-0.188, 2.177, 19.608], [-2.512, 6.309, 19.597], [3.637, 2.537, 20.956], [1.24, 6.72, 20.953], [-3.131, 8.746, 20.956], [-0.76, 4.584, 20.997], [1.062, 2.925, 22.339], [-1.28, 7.073, 22.298], [-1.693, 2.202, 22.422], [-4.093, 6.438, 22.424], [0.149, 0.569, 23.98], [-2.257, 4.692, 23.81], [0.525, 5.387, 23.765], [-1.907, 9.525, 23.691]]}, "structure_relaxed_in_r2scan": {"lattice_angstrom": [[4.783, 2.761, 0.0], [-4.783, 8.284, 0.0], [-1.034, -4.237, 40.959]], "species": ["Sn", "Sn", "Au", "Au", "Au", "Au", "Au", "Au", "Au", "Au", "Au", "Au", "Ga", "Ga", "Ga", "Ga", "Ga", "Ga", "N", "N", "N", "N", "N", "N", "Ga", "Ga", "Ga", "Ga", "Ga", "Ga", "N", "N", "N", "N", "N", "N", "Ga", "Ga", "Ga", "Ga", "Ga", "Ga", "N", "N", "N", "N", "N", "N", "Ga", "Ga", "Ga", "Ga", "Ga", "Ga", "N", "N", "N", "N", "N", "N", "Ga", "Ga", "Ga", "Ga", "Ga", "Ga", "N", "N", "N", "N", "N", "N", "Ga", "Ga", "Ga", "Ga", "Ga", "Ga", "N", "N", "N", "N", "N", "N", "Ga", "Ga", "Ga", "Ga", "Ga", "Ga", "N", "N", "N", "N", "N", "N", "Ga", "Ga", "Ga", "Ga", "Ga", "Ga", "N", "N", "N", "N", "N", "N", "Ga", "Ga", "Ga", "Ga", "Ga", "Ga", "N", "N", "N", "N", "N", "N", "Sn", "Au", "Au", "Sn", "Sn", "Au", "Au", "Au", "Au", "Au", "Au", "Sn", "Sn", "Au", "Au", "Au", "Au", "Au", "Au", "Au", "Au", "Au", "Au", "Sn", "Sn", "Au", "Au", "Au", "Au", "Au", "Au", "Au", "Au", "Au", "Au"], "cartesian_positions_angstrom": [[3.093, 2.98, -15.796], [0.635, 7.219, -15.782], [1.031, 0.974, -15.784], [-1.405, 5.135, -15.858], [-0.135, 3.199, -14.311], [-2.533, 7.36, -13.051], [-0.107, 5.89, -13.236], [-0.151, 8.716, -13.063], [-0.121, 0.499, -13.17], [2.2, 1.896, -13.164], [-2.467, 4.588, -13.124], [2.305, 4.63, -12.974], [4.788, 2.773, -10.693], [-0.001, 5.524, -10.738], [-3.172, 5.515, -10.75], [1.632, 2.739, -10.76], [-1.592, 8.276, -10.707], [3.156, 5.508, -10.693], [0.002, 3.656, -10.144], [0.011, 9.203, -10.064], [-1.59, 6.438, -10.046], [-3.173, 9.198, -10.036], [3.189, 3.675, -10.022], [1.583, 6.443, -10.036], [0.002, 3.673, -8.134], [0.004, 9.2, -8.094], [-1.594, 6.44, -8.092], [1.6, 0.919, -8.082], [3.188, 3.678, -8.075], [1.591, 6.445, -8.085], [1.586, 2.763, -7.466], [-0.0, 5.507, -7.477], [-1.588, 2.765, -7.472], [-1.589, 8.28, -7.459], [-3.189, 5.523, -7.459], [0.003, 11.04, -7.46], [1.594, 8.282, -5.502], [-1.592, 8.282, -5.501], [3.192, 5.525, -5.508], [-0.001, 5.515, -5.511], [0.0, -0.003, -5.501], [1.59, 2.762, -5.505], [0.002, 9.203, -4.872], [-3.187, 9.204, -4.876], [1.593, 6.439, -4.879], [-1.592, 6.44, -4.876], [3.187, 3.682, -4.878], [-0.0, 3.681, -4.873], [0.0, 9.204, -2.917], [-3.188, 9.204, -2.917], [1.594, 6.443, -2.917], [-1.594, 6.443, -2.917], [3.188, 3.682, -2.917], [0.0, 3.682, -2.917], [1.594, 8.284, -2.277], [-1.594, 8.284, -2.277], [3.188, 5.522, -2.277], [0.0, 5.522, -2.277], [0.0, 0.0, -2.277], [1.594, 2.761, -2.277], [1.594, 8.284, -0.32], [-1.594, 8.284, -0.32], [3.188, 5.522, -0.32], [0.0, 5.522, -0.32], [0.0, 0.0, -0.32], [1.594, 2.761, -0.32], [0.0, 9.204, 0.32], [-3.188, 9.204, 0.32], [1.594, 6.443, 0.32], [-1.594, 6.443, 0.32], [3.188, 3.682, 0.32], [0.0, 3.682, 0.32], [0.0, 9.204, 2.277], [-3.188, 9.204, 2.277], [1.594, 6.443, 2.277], [-1.594, 6.443, 2.277], [3.188, 3.682, 2.277], [0.0, 3.682, 2.277], [1.594, 8.284, 2.917], [-1.594, 8.284, 2.917], [3.188, 5.522, 2.917], [0.0, 5.522, 2.917], [0.0, 0.0, 2.917], [1.594, 2.761, 2.917], [1.591, 8.281, 4.872], [-1.599, 8.288, 4.869], [3.182, 5.527, 4.872], [-0.003, 5.524, 4.872], [-0.005, 0.004, 4.871], [1.588, 2.767, 4.869], [-0.002, 9.206, 5.496], [-3.193, 9.213, 5.5], [1.589, 6.441, 5.518], [-1.597, 6.446, 5.496], [3.182, 3.688, 5.506], [-0.007, 3.684, 5.513], [1.588, 0.937, 7.451], [3.178, 3.692, 7.458], [-1.606, 6.446, 7.447], [-0.017, 3.689, 7.468], [-0.003, 9.204, 7.449], [1.584, 6.442, 7.48], [-0.008, 0.008, 8.061], [-1.606, 8.288, 8.067], [-3.192, 5.527, 8.082], [1.582, 2.781, 8.106], [-0.025, 5.524, 8.109], [-1.6, 2.759, 8.125], [-4.764, 8.265, 10.004], [-1.606, 8.315, 10.02], [1.577, 2.767, 10.064], [-0.042, 5.543, 10.071], [1.571, 8.287, 10.047], [3.158, 5.517, 10.089], [-0.012, 9.204, 10.602], [1.577, 0.936, 10.622], [1.563, 6.445, 10.618], [3.203, 3.657, 10.701], [-1.635, 6.473, 10.708], [-0.029, 3.698, 10.74], [3.553, 3.378, 12.818], [1.174, 6.523, 12.732], [1.649, 1.101, 12.835], [-1.774, 6.892, 12.847], [-0.064, 3.578, 12.908], [0.079, 9.245, 12.874], [1.948, 4.587, 14.609], [-1.905, 4.784, 14.682], [2.529, 1.824, 15.329], [-4.251, 8.033, 15.15], [0.12, 6.654, 15.206], [-1.69, 7.894, 16.842], [0.673, 3.561, 16.888], [-3.495, 5.835, 16.768], [-1.14, 1.473, 16.796], [-4.249, 8.097, 18.313], [-1.897, 3.928, 18.034], [2.508, 1.93, 18.299], [0.131, 6.015, 18.063], [-0.478, 8.377, 19.531], [1.856, 4.366, 19.622], [-0.124, 2.213, 19.657], [-2.44, 6.277, 19.585], [3.678, 2.549, 20.99], [1.265, 6.726, 21.016], [-3.036, 8.672, 21.029], [-0.733, 4.574, 21.004], [1.057, 2.878, 22.335], [-1.267, 7.0, 22.409], [-1.695, 2.156, 22.47], [-4.106, 6.397, 22.439], [0.201, 0.482, 24.034], [-2.257, 4.602, 23.876], [0.507, 5.358, 23.877], [-1.895, 9.504, 23.762]]}}], "run_times": ["structure search with the learned potential PET-MAD, 3 runs (155 to 187 atoms): 539 to 891 s each on 16 vCPUs (AMD EPYC).", "r²SCAN relaxation in our DFT code, 3 runs (155 to 187 atoms): 183 to 441 s each on 16 vCPUs (AMD EPYC, Intel Xeon).", "r²SCAN single point in our DFT code (178 atoms): 2,730 s on 16 vCPUs (Intel Xeon).", "r²SCAN single point in our DFT code (187 atoms): 225 s on 60 vCPUs (AMD EPYC).", "r²SCAN single point in our DFT code (155 atoms): 455 s on 16 vCPUs (Intel Xeon)."]}